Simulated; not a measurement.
{"formula": "CaIn2F8", "space_group": "C2/m", "property": "point defect", "of": {"defect": "interstitial F"}, "method": {"name": "HSE06 supercell at one k-point, with the atoms held where r²SCAN left them after a search in PBEsol, and corrected for its size", "program": "VASP 6.6.1, with our DFT code for the band gap and the permittivities, and pydefect 0.10.1 for the correction"}, "notes": ["Charges from +1 to −1 were calculated, in a supercell of 88 atoms whose images lie 11.5 Å apart. There, at one mean-value k-point, away from Γ, VASP relaxed nine defect structures with PBEsol, and then, with r²SCAN, the best at each charge that the defect held. A relaxation stops, often at its first step in the second functional, once it is predicted to gain under 4 meV more in the first or 8 meV in the second, and that gain is counted. One that runs out of steps may have up to 50 meV left. The size correction (after Kumagai and Oba) uses a static permittivity of 5.0 to 10.6 by axis.", "Each charge's spin was chosen at a k-point that splits degenerate levels, and in PBEsol unless another came close there, so a higher one may be the true one. Only its likeliest places were calculated, so a lower one may have been missed. Only the nearest neighbours are listed, so longer bonds may be left out.", "The remaining notes are on the crystal's structure and ground state.", "The gap of a halide in r²SCAN is typically 25 to 35% too narrow, by our tests."], "caution": "Some of these results are doubtful; see the notes after them.", "structure": {"cell": {"a": 8.886, "b": 6.689, "c": 5.512, "beta": 103.21}, "sites": [["Ca", "2a", 0, 0, 0], ["In", "4i", 0.3192, 0, 0.5561], ["F", "4i", 0.1883, 0, 0.811], ["F", "4i", 0.438, 0, 0.2683], ["F", "8j", 0.1433, 0.1921, 0.3206]], "relaxed_in": "r²SCAN", "starting_structure": "a calculated one from the Alexandria database"}, "values": {"host_band_gap_eV": 6.9, "stable_charges": [1, 0, -1], "transition_levels": [{"charges": "+1/0", "above_valence_band_eV": 1.07, "below_conduction_band_eV": 5.83}, {"charges": "0/-1", "above_valence_band_eV": 2.67, "below_conduction_band_eV": 4.23}]}, "ground_state": {"method": "r²SCAN", "program": "our DFT code", "energy_above_hull_meV_per_atom": 33, "magnetic_order": "none"}, "notes_on_the_results": {"notes": ["VASP then ran HSE06 on three of the defect's structures and on the perfect cell, with the atoms held. Those are the states that were stable in r²SCAN or might become so, and the hybrid hasn't tested any other charge. The valence-band top is the perfect cell's highest level, moved by r²SCAN's step from its k-point to the true top, and the gap of 6.9 eV is HSE06's by our DFT code.", "As the Fermi level rises through the gap, the defect's charge goes from +1 to 0, then −1. (+1/0) lies 1.07 eV above the valence-band top and 5.83 eV below the conduction-band bottom. (0/−1) lies 2.67 eV above the valence-band top and 4.23 eV below the conduction-band bottom.", "Counting from the valence-band top, the study from r²SCAN's energies, in the same gap, has (+1/0) at 1.25 eV; (0/−1) at 2.78 eV.", "At a charge of −1, it has 2 In at 2.20 Å and 4 F at 2.44 to 2.47 Å. At a charge of 0, with one unpaired electron and 91% of the atoms' spin on two F, it has 1 F at 1.99 Å, 1 In at 2.17 Å and 1 Ca at 2.29 Å, and one F atom has moved 0.9 Å away from it. At a charge of +1, it has 2 F at 1.70 to 1.72 Å.", "At a charge of +1, HSE06 leaves a force of 1.1 eV/Å, net of any in the perfect cell, on an atom, so that state might gain up to some tenths of an eV by relaxing.", "In the study in r²SCAN, the last hole at a charge of +1 is bound hardly more deeply, if at all, than one that traps itself in the perfect crystal, which gains 1.89 eV with its self-interaction avoided. So it may belong or pass to the host, and that charge may not be stable. HSE06 often makes so wide a gap too narrow, by a few tenths of an eV or, in the widest, by over 2 eV, so levels may lie further from one edge or both than is given, and one just inside the true gap may be missed."], "on_the_method": {"known_error": "This sort of defect wasn't checked systematically, but donors' levels deeper than 0.1 eV were 0.3 eV from measured ones on average, and anion vacancies' 0.5 eV."}}, "run_times": {"this_property": ["Our DFT code, r²SCAN single point (11 atoms, 60 k-points): 13 s on 4 vCPUs (Intel Xeon).", "Our DFT code, HSE06 single point (11 atoms, 36 k-points): 15 s on 16 vCPUs (AMD EPYC).", "Our DFT code, r²SCAN single point with band energies (11 atoms, 147 k-points, bands at 4 k-points): 11 s on 4 vCPUs (Intel Xeon).", "Our DFT code, r²SCAN DFPT Γ-point phonons, permittivity and Born charges with their ground state (11 atoms, 60 k-points, further k-points of its own for the field's response): 20 s on 16 vCPUs (AMD EPYC).", "pydefect, finite-size charge corrections, 11 runs: 2 to 3 s each on 4 vCPUs (AMD EPYC), summing to 28 s.", "Its runs, timed or not, include those on the perfect crystal, and the semilocal search for the defect's structures."]}}